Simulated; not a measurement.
{"property": "binding energies and charge levels of a defect pair", "host": "zircon, ZrSiO₄", "formula": "ZrSiO4", "space_group": "I4_1/amd", "defect": "La on a site of Zr next to Y on a site of Zr", "symbol": "La_Zr–Y_Zr", "method": "The defects' values and the gaps are calculated by DFT, and not measured. The main ones are the hybrid HSE06's, with PBE0's and r²SCAN's beside them where those were obtained. The program is the DFT code, a plane-wave PAW code, at 420 eV, with one mean-value k-point in each supercell. In every functional the cell is held at r²SCAN's lattice, and the host's sites and the distances between them are r²SCAN's. At each charge r²SCAN relaxed many starts in the small cell (sites, bonds made or broken, spins and random moves), and the best of those in the main cell. HSE06 then relaxed the best few at the charges that might be stable, with further starts where a carrier might settle on one atom. PBE0, whose gap is wider, relaxed HSE06's lowest states again. Charged cells have Kumagai and Oba's correction (Phys. Rev. B 89, 195205), by our own code, with the static permittivity. Band edges are the perfect crystal's in the same functional, a hybrid's from a coarse mesh plus r²SCAN's change to a fine one, and they aren't shifted to the measured gap. As a check of the size, r²SCAN's lowest structures were relaxed again in the large cell. There is no spin–orbit coupling, dispersion term or vibrational energy. Each run's spin is collinear and fixed. Open shells with no net spin were tried only on dangling bonds in a covalent crystal, or where some moments had turned over by themselves. Holes on separate anions were mostly tried only with parallel spins, so their net spin is undecided.", "known_error": "Against 60 measured levels of pairs, most of them in Si and none a deep one in an oxide, this method's HSE06 missed by 0.09 eV on average and by at most 0.42, so close levels or spins may be in the wrong order, and 14 of the 60 came out metastable or at or beyond a band's edge. Against 18 measured binding energies HSE06 missed by 0.21 eV on average and by at most 0.74, nearly always binding too strongly. Other functionals' values weren't checked against measurements. Levels in wide-gap oxides and nitrides are probably less sure, since they move with the share of exact exchange. The large cell moved about 95% of r²SCAN's levels and bindings by 0.09 eV or less, though it tends to move a layered host's further. Searching 61 defects again, with three times the random moves, found a lower state in HSE06 for 5 of them, by 0.2 to 0.5 eV, and at 7 of 183 stable charges.", "definitions": "The two parts are nearest neighbours of their kinds of site, and an interstitial lies beside its partner or on an atom beside it. A binding energy is the separate parts' energy less the pair's, so it's positive where they attract. At a fixed charge the parts share it in the cheapest way that their counted states allow, which may leave a hole (h⁺) or an electron (e⁻) to the crystal. At a given Fermi level each has its own stable charge, and electrons come and go at that level. A neutral defect is the lowest of its neutral state and its charged ones with their carriers given to the crystal, at the band's edge or self-trapped. Each charge has the lowest sites, shape and spin that were found for it, so a level may join states on unlike sites. Levels are thermodynamic. Stable charges, structures and unlabelled values are HSE06's. A level at or just beyond an edge is of a localised state, and may lie inside the real gap, above all where HSE06's is too narrow. Another functional's values are for the same charges, from its own valence band, and may lie outside its own gap. They're left out where no such state was obtained in it, or its lowest isn't counted. A state isn't counted if a carrier has over 30% of its weight spread on the far half of the atoms, so shallow, hydrogen-like levels are missing, and such a donor or acceptor shows as charged across the gap. Nor is one in which the host breaks down at an extreme charge, by joining its anions with more holes than the parts bring or by further atoms leaving their sites, though most that have a milder charge's shape do count, as do most pairs with v_O at +2. Such states weren't searched in full. A state's energy is its cell's less the perfect cell's, with its electrons exchanged at the valence band's top and no reservoir for its atoms. Its nearest atoms are in Å from its middle. An atom's moment is the spin in its share of the cell, which can be a neighbour's dangling bond's. A small v is a vacancy.", "notes_with_values_in_HSE06_unless_they_name_another_method": ["Some of these results are doubtful; see the notes after them."], "band_gap_eV": {"HSE06": 6.45, "PBE0": 7.23, "r2SCAN": 5.24}, "binding_energies": {"at_fixed_charge": [{"reaction": "La_Zr(+1) + Y_Zr(0) → La_Zr–Y_Zr(+1)", "binding_eV": {"HSE06": 0.26, "PBE0": 0.26}}, {"reaction": "La_Zr(0) + Y_Zr(0) → La_Zr–Y_Zr(0)", "binding_eV": {"HSE06": 0.21, "PBE0": 0.21}}, {"reaction": "La_Zr(0) + Y_Zr(-1) → La_Zr–Y_Zr(-1)", "binding_eV": {"HSE06": 0.03, "PBE0": 0.03, "r2SCAN": 0.06}}, {"reaction": "La_Zr(-1) + Y_Zr(-1) → La_Zr–Y_Zr(-2)", "binding_eV": {"HSE06": -0.29, "PBE0": -0.29, "r2SCAN": -0.29, "r2SCAN_in_the_large_cell": -0.28}}], "by_fermi_level_in_HSE06": [{"fermi_level": "the valence band's top", "reaction": "La_Zr(+1) + Y_Zr(+1) + e⁻ → La_Zr–Y_Zr(+1)", "binding_eV": {"HSE06": 0.22}}, {"fermi_level": "mid-gap", "reaction": "La_Zr(-1) + Y_Zr(-1) → La_Zr–Y_Zr(-2)", "binding_eV": {"HSE06": -0.29}}, {"fermi_level": "the host's own trapped electron's", "reaction": "La_Zr(-1) + Y_Zr(-1) → La_Zr–Y_Zr(-2)", "binding_eV": {"HSE06": -0.29}}], "between_neutral_defects_in_HSE06": {"binding_eV": {"HSE06": 0.21}, "with_their_carriers_in_the_crystal": []}}, "stable_charges_in_HSE06": [1, 0, -1, -2], "charge_transition_levels": [{"transition": "(+1/0)", "above_valence_band_eV": {"HSE06": 0.19, "PBE0": 0.57}, "below_conduction_band_in_HSE06_eV": 6.26}, {"transition": "(0/-1)", "above_valence_band_eV": {"HSE06": 0.46, "PBE0": 0.84}, "below_conduction_band_in_HSE06_eV": 5.99}, {"transition": "(-1/-2)", "above_valence_band_eV": {"HSE06": 0.81, "PBE0": 1.18, "r2SCAN": 0.45, "r2SCAN_in_the_large_cell": 0.46}, "below_conduction_band_in_HSE06_eV": 5.65}], "parts_alone": {"La_Zr": {"stable_charges_in_HSE06": [1, 0, -1], "charge_transition_levels": [{"transition": "(+1/0)", "above_valence_band_eV": {"HSE06": 0.15, "PBE0": 0.52, "r2SCAN": -0.11}, "below_conduction_band_in_HSE06_eV": 6.31}, {"transition": "(0/-1)", "above_valence_band_eV": {"HSE06": 0.48, "PBE0": 0.86, "r2SCAN": 0.1}, "below_conduction_band_in_HSE06_eV": 5.97}]}, "Y_Zr": {"stable_charges_in_HSE06": [1, 0, -1], "charge_transition_levels": [{"transition": "(+1/0)", "above_valence_band_eV": {"HSE06": 0.04, "PBE0": 0.41}, "below_conduction_band_in_HSE06_eV": 6.41}, {"transition": "(0/-1)", "above_valence_band_eV": {"HSE06": 0.29, "PBE0": 0.66}, "below_conduction_band_in_HSE06_eV": 6.17}]}}, "states": [{"method": "HSE06", "charge": 2, "stable_for_fermi_levels_eV": null, "net_spin_μB": 4, "structure": "One La lies on an 8-fold site of Zr, with 8 O at 2.31 to 2.51 Å. One Y lies on an 8-fold site of Zr, with 8 O at 2.16 to 2.72 Å. Those two atoms are 3.61 Å apart. Its largest moments, in μB, are 0.75 on O, 0.58 on O, 0.50 on O, 0.49 on O, 0.41 on O and 0.39 on O.", "energy_eV": {"HSE06": -1726.105}, "of_which_Kumagai_Oba_correction_eV": 0.471}, {"method": "HSE06", "charge": 1, "stable_for_fermi_levels_eV": [0.0, 0.19], "net_spin_μB": 3, "structure": "One La lies on an 8-fold site of Zr, with 8 O at 2.32 to 2.57 Å. One Y lies on an 8-fold site of Zr, with 8 O at 2.17 to 2.69 Å. Those two atoms are 3.71 Å apart. Its largest moments, in μB, are 0.58 on O, 0.53 on O, 0.51 on O, 0.38 on O, 0.34 on O and 0.31 on O.", "energy_eV": {"HSE06": -1726.188}, "of_which_Kumagai_Oba_correction_eV": 0.175, "nearest_atoms": ["La -1.69 -0.03 -0.77", "Y 1.69 0.03 0.77", "O 3.83 0.03 1.09", "O 1.62 2.21 0.34", "O 0.64 0.06 -1.20", "O 1.55 -2.18 0.34", "O -0.47 -0.18 1.48", "O -3.97 0.02 -1.16", "O -1.68 2.25 -0.36", "O 1.45 -1.19 2.74", "O 1.62 1.32 2.75", "O -1.72 -1.24 -2.88", "O -1.69 -2.45 -0.44", "O -1.71 1.30 -2.83", "O -3.00 0.02 1.31", "O 3.08 -0.18 -1.52", "O 4.81 -1.13 -2.68", "O -1.95 -4.81 0.01", "O -2.86 -6.54 1.15"], "next_state_found": {"method": "HSE06", "higher_by_eV": {"HSE06": 0.18}, "net_spin_μB": 3, "structure": "One La lies on an 8-fold site of Zr, with 8 O at 2.30 to 2.56 Å. One Y lies on an 8-fold site of Zr, with 8 O at 2.17 to 2.69 Å. Those two atoms are 3.72 Å apart. Its largest moments, in μB, are 0.53 on O, 0.52 on O, 0.36 on O, 0.33 on O, 0.18 on O and 0.18 on O."}}, {"method": "HSE06", "charge": 0, "stable_for_fermi_levels_eV": [0.19, 0.46], "net_spin_μB": 2, "structure": "One La lies on an 8-fold site of Zr, with 8 O at 2.30 to 2.48 Å. One Y lies on an 8-fold site of Zr, with 8 O at 2.20 to 2.62 Å. Those two atoms are 3.69 Å apart. Its largest moments, in μB, are 0.58 on O, 0.48 on O, 0.35 on O and 0.30 on O.", "energy_eV": {"HSE06": -1725.996}, "of_which_Kumagai_Oba_correction_eV": 0, "nearest_atoms": ["La -1.66 -0.01 -0.79", "Y 1.66 0.01 0.79", "O -0.49 -0.01 1.28", "O 3.87 0.02 1.04", "O 1.66 2.20 0.29", "O 1.61 -2.17 0.28", "O 0.69 0.03 -1.28", "O -3.93 0.02 -1.20", "O 1.69 -1.25 2.73", "O 1.68 1.29 2.74", "O -1.65 2.28 -0.44", "O -1.63 -2.45 -0.50", "O -3.01 0.00 1.28", "O -1.64 -1.24 -2.93", "O -1.63 1.31 -2.89", "O 3.00 -0.01 -1.46", "Si 1.66 0.02 3.73", "O -1.89 -4.80 -0.05", "O -2.81 -6.54 1.09"], "next_state_found": {"method": "HSE06", "higher_by_eV": {"HSE06": 0.06}, "net_spin_μB": 2, "structure": "One La lies on an 8-fold site of Zr, with 8 O at 2.31 to 2.72 Å. One Y lies on an 8-fold site of Zr, with 8 O at 2.23 to 2.80 Å. Those two atoms are 3.66 Å apart. Its largest moments, in μB, are 0.57 on O, 0.53 on O, 0.37 on O, 0.30 on O and 0.10 on O."}}, {"method": "HSE06", "charge": -1, "stable_for_fermi_levels_eV": [0.46, 0.81], "net_spin_μB": 1, "structure": "One La lies on an 8-fold site of Zr, with 8 O at 2.31 to 2.48 Å. One Y lies on an 8-fold site of Zr, with 8 O at 2.20 to 2.60 Å. Those two atoms are 3.70 Å apart. Its largest moments, in μB, are 0.44 on O and 0.39 on O.", "energy_eV": {"HSE06": -1725.532}, "of_which_Kumagai_Oba_correction_eV": 0.076, "nearest_atoms": ["La -1.67 0.00 -0.80", "Y 1.67 0.00 0.80", "O -0.48 0.01 1.28", "O 3.87 0.00 1.05", "O 1.64 -2.19 0.30", "O 1.65 2.18 0.29", "O 0.69 -0.01 -1.28", "O -3.95 0.00 -1.19", "O 1.68 -1.27 2.73", "O 1.69 1.26 2.74", "O -1.66 -2.29 -0.44", "O -1.65 2.30 -0.44", "O -1.63 1.29 -2.91", "O -1.63 -1.28 -2.91", "O -3.01 0.00 1.28", "O 2.99 0.00 -1.44", "Si 1.65 0.00 3.73"], "next_state_found": {"method": "HSE06", "higher_by_eV": {"HSE06": 0.02}, "net_spin_μB": 1, "structure": "One La lies on an 8-fold site of Zr, with 8 O at 2.29 to 2.56 Å. One Y lies on an 8-fold site of Zr, with 8 O at 2.17 to 2.40 Å. Those two atoms are 3.74 Å apart. Its largest moments, in μB, are 0.63 on O and 0.19 on O."}}, {"method": "HSE06", "charge": -2, "stable_for_fermi_levels_eV": [0.81, 6.45], "net_spin_μB": 0, "structure": "One La lies on an 8-fold site of Zr, with 8 O at 2.30 to 2.51 Å. One Y lies on an 8-fold site of Zr, with 8 O at 2.23 to 2.47 Å. Those two atoms are 3.64 Å apart.", "energy_eV": {"HSE06": -1724.725}, "of_which_Kumagai_Oba_correction_eV": 0.388, "nearest_atoms": ["La -1.66 0.00 -0.74", "Y 1.66 0.00 0.74", "O -0.48 0.01 1.35", "O 3.86 0.00 1.13", "O 1.63 -2.21 0.35", "O 1.64 2.21 0.35", "O 0.58 -0.01 -1.26", "O -1.67 2.31 -0.39", "O -1.68 -2.30 -0.39", "O -3.97 0.00 -1.13", "O 1.68 -1.27 2.77", "O 1.68 1.27 2.77", "O 3.03 0.01 -1.32", "O -1.69 1.30 -2.86", "O -1.69 -1.30 -2.86", "O -3.03 0.00 1.36"]}], "search": {"charges_tried": [-4, -3, -2, -1, 0, 1, 2], "r2SCAN_relaxations_in_the_small_cell": 292, "r2SCAN_relaxations_in_the_main_cell": 25, "HSE06_relaxations": 32}, "host_crystal": {"lattice": "relaxed in r²SCAN", "primitive_cell_Å": ["3.3118 3.3118 2.9941", "-3.3118 -3.3118 2.9941", "3.3118 -3.3118 -2.9941"], "atoms_Å": ["Zr 0.0000 -1.6559 0.7485", "Zr 3.3118 -1.6559 2.2456", "Si 3.3118 -1.6559 -0.7485", "Si 0.0000 -1.6559 3.7426", "O 3.3118 -2.8747 -1.8211", "O 0.0000 -0.4371 4.8152", "O 1.2188 -1.6559 2.6700", "O 2.0930 -1.6559 0.3241", "O 0.0000 -3.7489 1.1729", "O 3.3118 0.4371 1.8211", "O -1.2188 -1.6559 2.6700", "O 4.5306 -1.6559 0.3241"], "static_permittivity_in_r2SCAN_xx_yy_zz": [12.6, 12.6, 11.9], "supercells": {"small": {"atoms": 96, "nearest_image_Å": 11.1}, "main": {"atoms": 180, "nearest_image_Å": 13.8, "matrix": [[-3, -2, -2], [2, 0, -1], [0, -1, 2]], "k_point": [0.23, -0.23, -0.25]}, "large": {"atoms": 360, "nearest_image_Å": 16}}}, "notes_on_the_results": {"notes_with_values_in_HSE06_unless_they_name_another_method": ["The search of La_Zr–Y_Zr(+1) was cut short, or few of its relaxations ended as this defect, so a lower state may be missing.", "In HSE06 the host traps an electron by itself, 0.09 eV from the band's edge, so a further one that a defect holds no more than 0.05 eV deeper isn't counted."]}, "run_times": ["search of many r²SCAN relaxations, four at a time, in the small cell, 9 runs (96 atoms): 537 to 1,800 s each on 16 vCPUs (AMD EPYC, Intel Xeon).", "r²SCAN relaxation, in the main cell, 26 runs: 46 to 297 s each on 8 vCPUs (AMD EPYC, Intel Xeon).", "HSE06 band edges, in the primitive cell (12 atoms): 13 s on 32 vCPUs (AMD EPYC).", "r²SCAN band edges, in the primitive cell, 2 runs (12 atoms): 6 to 14 s each on 32 vCPUs (AMD EPYC).", "HSE06 relaxation, in the main cell, 33 runs: 6 to 51 s each on one H100.", "HSE06 relaxation, in the main cell, which ended unfinished: 55 s on one H100.", "r²SCAN relaxation, in the large cell, 6 runs: 5 to 10 s each on one H100.", "PBE0 relaxation, in the main cell, 6 runs: 6 to 20 s each on one H100.", "PBE0 band edges, in the primitive cell (12 atoms): 22 s on 32 vCPUs (AMD EPYC)."]}